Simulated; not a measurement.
{"fragment": "Hhfac", "formula": "C5H2O2F6", "abbreviations": {"Hhfac": "hexafluoroacetylacetone (enol), C5H2O2F6"}, "face": "Rh(111)", "about": "Part of a network of reactions for the thermal atomic layer deposition of Rh on itself. The slab was cut from the crystal at rev-vdW-DF2's lattice (a = 3.811 Å), and is 6.6 Å thick, with its lowest 50% of atoms held. In rev-vdW-DF2's tests of this slab with Cl, CO and an adatom, a finer k-mesh than the energies' moved an energy of adsorption by up to 0.01 eV (0.6%), a wider cell (where the site was the same) by 0.04 eV (2.1%), and more held layers by 0.06 eV (3.0%), where the percentages are of those energies' mean size. The clean slab has no moment in rev-vdW-DF2, but r²SCAN+rVV10 has a magnetic state that is 3 meV an atom lower, which isn't used.", "method": "Plane-wave PAW DFT. rev-vdW-DF2 made the structures and vibrations, from starts that learned potentials proposed, and r²SCAN+rVV10, optB88-vdW and RPBE are single points on those structures. optB88-vdW is close kin to rev-vdW-DF2, so their agreement shows little, and RPBE has no dispersion, so it binds large fragments too weakly. A star marks what is adsorbed. Each fragment is alone in its cell on a clean face, where a film that grows is crowded and rough. Energies are electronic, with no zero-point energy unless they say so. The slab is Rh100, with its lowest 50 atoms held, in a cell of 1.57 nm² by 25 Å, with a dipole correction. Its k-mesh is 2×2 shifted for structures and 3×3 for energies, which are extrapolated from a Gaussian smearing of 0.2 eV. Each energy had a search for lower electronic states. rev-vdW-DF2's also tested for a magnet, and the other methods have spin only where it found one. Free molecules and solids were relaxed in rev-vdW-DF2 too, in cells and meshes of their own, and each method has one cutoff for them and the slab. Atoms count as bonded within 1.22 times the sum of their covalent radii plus 0.1 Å, and hollows of different stacking aren't told apart. Wavenumbers are with the slab held still, so by the reduced mass the stretch of a bond to one of its atoms is too low, by up to about half where that atom is much the lighter.", "search": "The learned potential PET-MAD relaxed 112 starts, which were made by docking it at random sites. It then tried 96 changes to the lowest. Another learned potential relaxed 144 more starts. DFT relaxed 4 of the proposed structures.", "known_errors": ["Against 9 binding energies of H, O and small molecules on Ru, Rh and Ir, derived from measurements, the mean absolute error was 0.33 eV (29% of the mean size) in rev-vdW-DF2, 0.49 (43%) in r²SCAN+rVV10, 0.33 (29%) in optB88-vdW and 0.29 (25%) in RPBE. In rev-vdW-DF2, all of them were too strong. RPBE's error is mostly that of NH₃ and two alkanes, which it binds too weakly or not at all. In rev-vdW-DF2, 7 differences between them of over 0.2 eV (0.61 on average) were 25% off, and 100% had the right sign. So rev-vdW-DF2 missed our pass mark (0.2 eV and 25%, with differences under 50% off and 85% right in sign). Trends between faces are barely tested. No measured case had a halogen, a precursor or a large ligand, or was on Mo or a compound.", "A random 75 early fragments were searched again, about three times as hard and from another seed. In rev-vdW-DF2 that found a state over 0.1 eV lower (3% of a mean formation energy) in 6 of them, by at most 0.8 eV. The larger ones among them had had about 50 to 65 starts on PET-MAD, where later ones have 112."], "first_starts_that_became_something_else_on_PET-MAD": {"CF3C(O)CHCOH* + CF3*": 1}, "adsorption_energy_eV": {"reaction": "Hhfac(g) → Hhfac*", "rev-vdW-DF2": -1.9, "r²SCAN+rVV10": -2.55, "optB88-vdW": -1.96, "RPBE": 0.16, "range": "2.71 eV, 165% of their mean size (0.65 eV without RPBE)", "signs": "differ, but only by RPBE's"}, "formation_energy_eV": {"reaction": "2 H2O(g) + 5 CH4(g) + 6 HF(g) → Hhfac* + 14 H2(g)", "rev-vdW-DF2": 7.85, "r²SCAN+rVV10": 8.01, "optB88-vdW": 7.58, "RPBE": 11.49, "range": "3.91 eV, 45% of their mean size (0.43 eV without RPBE)", "signs": "agree"}, "desorption": {"about": "Whole, by detailed balance with an ideal gas, assuming that every collision sticks with no barrier, on 15 sites a nm². It may react sooner. The adsorbate's atoms vibrate harmonically on a rigid slab, with imaginary modes and those under 50 cm⁻¹ raised to that, which understates the entropy of what is loosely bound.", "°C": [200, 300, 400], "rev-vdW-DF2_zero_point_change_on_adsorbing_eV": -0.03, "free_energy_of_adsorption_at_10_Pa_eV": {"rev-vdW-DF2": [-0.41, -0.1, 0.2], "r²SCAN+rVV10": [-1.06, -0.75, -0.44], "optB88-vdW": [-0.48, -0.17, 0.14]}, "log10_rate_constant_per_s": {"rev-vdW-DF2": [-0.7, 2.8, 5.2], "r²SCAN+rVV10": [-7.6, -2.9, 0.3], "optB88-vdW": [-1.3, 2.3, 4.7], "range": [6.9, 5.7, 4.9]}, "unbound_at_this_structure_or_too_weakly_bound_for_a_rate_in": ["RPBE"]}, "in_rev-vdW-DF2": {"bonded": "O to 1 Rh; C to 1 Rh (×3)", "bonds_to_the_slab_Å": {"O1–Rh(s)": [2.07], "C2–Rh(s)": [2.14], "C3–Rh(s)": [2.17], "C5–Rh(s)": [2.11]}, "own_bonds_Å": {"O1–C2": 1.38, "C2–C3": 1.48, "C3–C5": 1.44, "C5–O6": 1.4, "C5–C8": 1.52, "C8–F9": 1.35, "C8–F10": 1.36, "C8–F11": 1.35, "C2–C12": 1.53, "C12–F13": 1.36, "C12–F14": 1.35, "C12–F15": 1.36}, "bader_charge_e": -0.74, "bader_charges_e": {"O1": -0.99, "C2": 0.51, "C3": -0.08, "C5": 0.44, "O6": -1.04, "C8": 1.75, "F9": -0.61, "F10": -0.63, "F11": -0.64, "C12": 1.74, "F13": -0.64, "F14": -0.64, "F15": -0.61}, "work_function_eV": {"clean": 5.42, "with_it": 5.58}, "d_band_centre_of_the_bonded_atoms_when_clean_eV": -1.77, "largest_move_of_a_slab_atom_Å": 0.2, "wavenumbers_cm-1": "46 57 59 64 71 79 105 142 191 198 217 258 283 316 324 373 413 439 459 490 510 548 560 604 648 684 729 759 792 884 891 972 973 1057 1066 1088 1094 1152 1175 1202 1219 1339 1428 2840 3054", "poses_and_their_eV_above_it_on_the_structures_mesh": [["O to 1 Rh; C to 1 Rh (×3)", 0.0], ["O to 1 Rh (×2); C to 1 Rh (×3)", 0.05], ["O to 2 Rh; C to 1 Rh (×3); O to 1 Rh", 0.18], ["O to 1 Rh (×2); C to 1 Rh (×2); C to 2 Rh", 0.37]], "structure_Å": "O1 0.00 0.00 2.00; C2 -0.27 -1.35 2.07; C3 0.94 -2.20 2.14; H4 0.80 -3.21 2.53; C5 2.27 -1.67 2.20; O6 2.52 -0.29 2.33; H7 1.59 0.12 2.34; C8 3.29 -2.42 3.05; F9 3.11 -2.13 4.35; F10 4.57 -2.09 2.74; F11 3.16 -3.77 2.92; C12 -1.32 -1.65 3.14; F13 -1.63 -2.97 3.19; F14 -2.46 -0.95 2.95; F15 -0.84 -1.30 4.37; Rh(s) 0.41 0.32 0.01; Rh(s) -0.88 -2.02 0.13; Rh(s) 1.87 -2.12 0.18"}, "run_times": ["a search for a fragment's poses with the learned potential PET-MAD (115 atoms): 1,624 s on 16 vCPUs (Intel Xeon).", "relaxations with a learned potential, and not DFT (115 atoms): 29 s on one shared H100.", "rev-vdW-DF2 relaxation of a slab, 5 runs (100 to 115 atoms): 59 to 403 s each on 16 vCPUs (AMD EPYC, Intel Xeon).", "rev-vdW-DF2 single point on a slab, with a search for lower electronic states, 3 runs (100 to 115 atoms): 37 to 982 s each on 16 vCPUs (AMD EPYC, Intel Xeon).", "r²SCAN+rVV10 single point on a slab, with a search for lower electronic states, 2 runs (100 to 115 atoms): 352 to 374 s each on 16 vCPUs (AMD EPYC).", "optB88-vdW single point on a slab, with a search for lower electronic states, 2 runs (100 to 115 atoms): 75 to 284 s each on 16 vCPUs (AMD EPYC, Intel Xeon).", "RPBE single point on a slab, with a search for lower electronic states, 2 runs (100 to 115 atoms): 57 to 109 s each on 16 vCPUs (AMD EPYC).", "rev-vdW-DF2 force constants of an adsorbate by finite differences in the DFT code, 3 runs (115 atoms): 1,143 to 4,165 s each on 16 vCPUs (AMD EPYC, Intel Xeon)."]}